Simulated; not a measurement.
{"formula": "NdB3O6", "space_group": "C2/c", "property": "infrared spectrum", "method": {"name": "r²SCAN, from the harmonic vibrations at Γ and the Born charges", "program": "our DFT code", "known_error": "In our tests of r²SCAN on 200 measured infrared and Raman lines of 41 crystals, half of the frequencies were within 1.6% and nine in ten within 7%, soft ones worst, but no intensity was compared with a measurement; none of those tests used our PAW files with 4f in the core."}, "notes": ["By symmetry, the optical modes are 14Ag + 16Bg, seen in Raman spectra alone; and 13Au + 14Bu, seen in infrared spectra alone.", "Only a few kinds of bond are examined in naming a mode's motion, so it may also stretch others.", "The lines are at their harmonic, transverse frequencies. Stability away from Γ wasn't calculated. Intensities are areas, averaged over directions and for a mole of the formula as it's written. A relative one has the largest as 100, and is null where symmetry forbids the line. Brackets give the direction of the field that is absorbed. Only the main shares of the kinetic energy are given.", "The remaining notes are on the crystal's structure and ground state.", "A real form can lie above another if it is made at high pressure or temperature. DFT can also misrank two forms, as r²SCAN puts rutile above anatase, and hcp Co above bcc.", "Nd is calculated as trivalent, with its 4f electrons held in the core, so their moment and levels are left out. Its PAW file is pslibrary's, regenerated with an added f projector that was set by agreement with VASP.", "The gap in r²SCAN is usually too narrow, but the 4f levels that are left out, above all Pr's and Tb's, can really lie inside a wide gap, and make the real one narrower still."], "caution": "The crystal's structure or ground state is in some doubt; see the notes after the results.", "values": {"infrared_active_lines": 27, "strongest_line_cm-1": 1419, "its_intensity_km_per_mol": 2448, "total_intensity_km_per_mol": 10057, "highest_polar_longitudinal_frequency_cm-1": 1570, "lines": [{"frequency_cm-1": 108, "symmetry": "Bg", "relative_intensity": null, "raman_active": true, "kinetic_energy": "Nd 78%, O 20%"}, {"frequency_cm-1": 113, "symmetry": "Ag", "relative_intensity": null, "raman_active": true, "kinetic_energy": "Nd 86%"}, {"frequency_cm-1": 140, "symmetry": "Bg", "relative_intensity": null, "raman_active": true, "kinetic_energy": "O 51%, Nd 41%"}, {"frequency_cm-1": 151, "symmetry": "Bu (⊥ b)", "relative_intensity": 3, "raman_active": false, "kinetic_energy": "O 59%, Nd 30%"}, {"frequency_cm-1": 154, "symmetry": "Bg", "relative_intensity": null, "raman_active": true, "kinetic_energy": "O 70%, Nd 27%"}, {"frequency_cm-1": 173, "symmetry": "Ag", "relative_intensity": null, "raman_active": true, "kinetic_energy": "O 91%"}, {"frequency_cm-1": 176, "symmetry": "Au (∥ b)", "relative_intensity": 2, "raman_active": false, "kinetic_energy": "O 79%"}, {"frequency_cm-1": 180, "symmetry": "Bg", "relative_intensity": null, "raman_active": true, "kinetic_energy": "O 56%, Nd 37%"}, {"frequency_cm-1": 189, "symmetry": "Bu (⊥ b)", "relative_intensity": 11, "raman_active": false, "kinetic_energy": "Nd 45%, O 43%"}, {"frequency_cm-1": 203, "symmetry": "Au (∥ b)", "relative_intensity": 9, "raman_active": false, "kinetic_energy": "O 55%, Nd 36%"}, {"frequency_cm-1": 208, "symmetry": "Ag", "relative_intensity": null, "raman_active": true, "kinetic_energy": "O 87%"}, {"frequency_cm-1": 216, "symmetry": "Bg", "relative_intensity": null, "raman_active": true, "kinetic_energy": "O 82%"}, {"frequency_cm-1": 219, "symmetry": "Bu (⊥ b)", "relative_intensity": 1, "raman_active": false, "kinetic_energy": "O 87%"}, {"frequency_cm-1": 243, "symmetry": "Bu (⊥ b)", "relative_intensity": 6, "raman_active": false, "kinetic_energy": "O 83%"}, {"frequency_cm-1": 256, "symmetry": "Bg", "relative_intensity": null, "raman_active": true, "kinetic_energy": "O 80%"}, {"frequency_cm-1": 263, "symmetry": "Ag", "relative_intensity": null, "raman_active": true, "kinetic_energy": "O 83%"}, {"frequency_cm-1": 306, "symmetry": "Bu (⊥ b)", "relative_intensity": 1, "raman_active": false, "kinetic_energy": "O 92%"}, {"frequency_cm-1": 308, "symmetry": "Au (∥ b)", "relative_intensity": 0, "raman_active": false, "kinetic_energy": "O 98%"}, {"frequency_cm-1": 342, "symmetry": "Au (∥ b)", "relative_intensity": 0, "raman_active": false, "kinetic_energy": "O 87%"}, {"frequency_cm-1": 363, "symmetry": "Ag", "relative_intensity": null, "raman_active": true, "kinetic_energy": "O 81%, B 19%"}, {"frequency_cm-1": 366, "symmetry": "Bg", "relative_intensity": null, "raman_active": true, "kinetic_energy": "O 88%"}, {"frequency_cm-1": 376, "symmetry": "Au (∥ b)", "relative_intensity": 0, "raman_active": false, "kinetic_energy": "O 84%, B 15%"}, {"frequency_cm-1": 453, "symmetry": "Bg", "relative_intensity": null, "raman_active": true, "kinetic_energy": "O 62%, B 37%"}, {"frequency_cm-1": 497, "symmetry": "Bu (⊥ b)", "relative_intensity": 0, "raman_active": false, "kinetic_energy": "O 92%"}, {"frequency_cm-1": 522, "symmetry": "Bu (⊥ b)", "relative_intensity": 11, "raman_active": false, "kinetic_energy": "O 80%, B 20%"}, {"frequency_cm-1": 523, "symmetry": "Ag", "relative_intensity": null, "raman_active": true, "kinetic_energy": "O 65%, B 35%"}, {"frequency_cm-1": 529, "symmetry": "Ag", "relative_intensity": null, "raman_active": true, "kinetic_energy": "O 85%"}, {"frequency_cm-1": 545, "symmetry": "Bg", "relative_intensity": null, "raman_active": true, "kinetic_energy": "O 80%, B 20%"}, {"frequency_cm-1": 552, "symmetry": "Ag", "relative_intensity": null, "raman_active": true, "kinetic_energy": "O 74%, B 26%"}, {"frequency_cm-1": 584, "symmetry": "Au (∥ b)", "relative_intensity": 2, "raman_active": false, "kinetic_energy": "O 78%, B 22%"}, {"frequency_cm-1": 614, "symmetry": "Au (∥ b)", "relative_intensity": 0, "raman_active": false, "kinetic_energy": "O 93%"}, {"frequency_cm-1": 615, "symmetry": "Bu (⊥ b)", "relative_intensity": 10, "raman_active": false, "kinetic_energy": "O 67%, B 33%"}, {"frequency_cm-1": 633, "symmetry": "Ag", "relative_intensity": null, "raman_active": true, "kinetic_energy": "O 74%, B 26%"}, {"frequency_cm-1": 668, "symmetry": "Bg", "relative_intensity": null, "raman_active": true, "kinetic_energy": "O 64%, B 36%"}, {"frequency_cm-1": 672, "symmetry": "Bu (⊥ b)", "relative_intensity": 7, "raman_active": false, "kinetic_energy": "B 75%, O 25%"}, {"frequency_cm-1": 754, "symmetry": "Au (∥ b)", "relative_intensity": 1, "raman_active": false, "kinetic_energy": "B 55%, O 45%"}, {"frequency_cm-1": 755, "symmetry": "Ag", "relative_intensity": null, "raman_active": true, "kinetic_energy": "O 58%, B 42%"}, {"frequency_cm-1": 767, "symmetry": "Bg", "relative_intensity": null, "raman_active": true, "kinetic_energy": "B 50%, O 49%"}, {"frequency_cm-1": 773, "symmetry": "Au (∥ b)", "relative_intensity": 5, "raman_active": false, "kinetic_energy": "O 64%, B 36%"}, {"frequency_cm-1": 810, "symmetry": "Au (∥ b)", "relative_intensity": 14, "raman_active": false, "kinetic_energy": "B 55%, O 45%"}, {"frequency_cm-1": 812, "symmetry": "Bg", "relative_intensity": null, "raman_active": true, "kinetic_energy": "B 60%, O 40%"}, {"frequency_cm-1": 876, "symmetry": "Bu (⊥ b)", "relative_intensity": 47, "raman_active": false, "kinetic_energy": "B 65%, O 35%", "motion": "stretches B–O"}, {"frequency_cm-1": 921, "symmetry": "Bg", "relative_intensity": null, "raman_active": true, "kinetic_energy": "B 51%, O 49%", "motion": "stretches B–O"}, {"frequency_cm-1": 922, "symmetry": "Ag", "relative_intensity": null, "raman_active": true, "kinetic_energy": "B 56%, O 44%", "motion": "stretches B–O"}, {"frequency_cm-1": 954, "symmetry": "Bu (⊥ b)", "relative_intensity": 39, "raman_active": false, "kinetic_energy": "O 62%, B 38%", "motion": "stretches B–O"}, {"frequency_cm-1": 1043, "symmetry": "Au (∥ b)", "relative_intensity": 41, "raman_active": false, "kinetic_energy": "O 65%, B 35%", "motion": "stretches B–O"}, {"frequency_cm-1": 1084, "symmetry": "Ag", "relative_intensity": null, "raman_active": true, "kinetic_energy": "O 95%", "motion": "stretches B–O"}, {"frequency_cm-1": 1098, "symmetry": "Bg", "relative_intensity": null, "raman_active": true, "kinetic_energy": "B 53%, O 46%", "motion": "stretches B–O"}, {"frequency_cm-1": 1099, "symmetry": "Bu (⊥ b)", "relative_intensity": 13, "raman_active": false, "kinetic_energy": "B 59%, O 41%", "motion": "stretches B–O"}, {"frequency_cm-1": 1161, "symmetry": "Bu (⊥ b)", "relative_intensity": 72, "raman_active": false, "kinetic_energy": "B 64%, O 36%", "motion": "stretches B–O"}, {"frequency_cm-1": 1183, "symmetry": "Ag", "relative_intensity": null, "raman_active": true, "kinetic_energy": "B 79%, O 21%", "motion": "stretches B–O"}, {"frequency_cm-1": 1204, "symmetry": "Bg", "relative_intensity": null, "raman_active": true, "kinetic_energy": "B 65%, O 35%", "motion": "stretches B–O"}, {"frequency_cm-1": 1290, "symmetry": "Au (∥ b)", "relative_intensity": 0, "raman_active": false, "kinetic_energy": "B 56%, O 44%", "motion": "stretches B–O"}, {"frequency_cm-1": 1401, "symmetry": "Bu (⊥ b)", "relative_intensity": 11, "raman_active": false, "kinetic_energy": "B 72%, O 28%", "motion": "stretches B–O"}, {"frequency_cm-1": 1419, "symmetry": "Au (∥ b)", "relative_intensity": 100, "raman_active": false, "kinetic_energy": "B 70%, O 29%", "motion": "stretches B–O"}, {"frequency_cm-1": 1431, "symmetry": "Ag", "relative_intensity": null, "raman_active": true, "kinetic_energy": "B 68%, O 32%", "motion": "stretches B–O"}, {"frequency_cm-1": 1440, "symmetry": "Bg", "relative_intensity": null, "raman_active": true, "kinetic_energy": "B 72%, O 28%", "motion": "stretches B–O"}]}, "structure": {"cell": {"a": 9.8, "b": 8.102, "c": 6.37, "beta": 126.56}, "sites": [["Nd", "4e", 0, 0.1984, 0.25], ["B", "4e", 0, 0.7791, 0.25], ["B", "8f", 0.2254, 0.433, 0.0839], ["O", "8f", 0.1022, 0.3123, 0.9926], ["O", "8f", 0.1056, 0.1118, 0.712], ["O", "8f", 0.2006, 0.4121, 0.5009]], "relaxed_in": "r²SCAN", "starting_structure": "a measured one from the Crystallography Open Database"}, "ground_state": {"method": "r²SCAN", "program": "our DFT code", "energy_above_hull_meV_per_atom": 11, "magnetic_order_without_4f_moments": "none"}, "notes_on_the_results": {"notes": ["The Born charges, as means over directions and each element's atoms, are 4.02 for Nd, 2.42 for B and −1.88 for O. A line's dipole needn't follow from the mean Born charges, since their principal values run from 0.97 to 3.25 for B and from −2.91 to −1.03 for O.", "The remaining notes are on the crystal's structure and ground state.", "The crystal lies 11 meV per atom above another structure of this formula, one from the Materials Project in space group Pnma."]}, "run_times": {"this_property": ["Our DFT code, r²SCAN DFPT Γ-point phonons, permittivity and Born charges with their ground state (20 atoms, 48 k-points): 4.6 min on 16 vCPUs (AMD EPYC)."]}}